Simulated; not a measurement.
{"material": "amorphous SiO₂/largely crystalline HfO₂ with an oxide layer of 75% Ga and 25% Nd", "family": "dipole layers between amorphous silica and largely crystalline hafnia", "design": {"dopant": "Ga", "codopant": "Nd", "share": 25}, "added_cations_1e14_per_cm2": {"Ga": 5.44, "Nd": 1.81}, "method": "Learned potentials made this structure. NEP89 quenched the two films, and PET-MAD relaxed them, and then, with every mass set to 25 u, melted the middle of the stack at 5000 K, held it at 3200 K for 4.5 ps, cooled it to 1400 K in 9 ps and then to 100 K, and relaxed it. r²SCAN in our DFT code at 500 eV (PAW, Γ point, dipole correction) then relaxed it for up to 12 steps, towards 0.12 eV/Å. Atoms tagged 0 stayed where the potentials put them, and those tagged 2 moved as one body. The undoped stacks' and crystalline oxides' values were calculated beforehand in our DFT code, with the same PAW files. A threshold shift is the vacuum step of a blank, which is the same stack with a layer of HfO₂, less this stack's. The learned potential is poor for open 4f shells, so it melted La in place of Nd, and only the DFT relaxation tells the two apart. There Nd is trivalent, with its 4f electrons held in the core, so their levels are left out of the gap.", "check_against_measurements": "This method missed its check: for six elements, differences between mean shifts were 0.32 V off, where 0.25 was allowed and predicting no change gives 0.44. That supports a large change's direction, and not its size. The other quantities are unchecked. No measured shift was compared for Ga. No measured shift was compared for Nd.", "limits": "There is no silicon channel, gate metal or fixed charge, and the layer was put at the interface by hand. The potentials have no explicit long-range electrostatics. PET-MAD's energies favour large dipoles more than r²SCAN's do, so it probably exaggerates differences between layers. The slab's free faces can set its gap. The melt's height is fixed by an assumed volume for each oxide, which the added thickness mostly repeats.", "note": "This is one small glass. Its step scatters from glass to glass by 0.6 to 1.2 V, depending on the layer, so only the mean of many is a prediction. A state's shares are as our DFT code divides it among the atoms, and another division would give other shares.", "caution": "Some of these results are doubtful; see the notes after them.", "zero_of_the_shifts": "The blank only adds HfO₂ to HfO₂, which should shift nothing, yet its vacuum step lies 0.26 ± 0.05 V from that of the stack with no layer, for an unknown cause. So the zero of these shifts is unsure by about that much, and those from the blank were mostly more negative than the measured ones. This layer's mean shift is negative from the blank and positive from the stack with no layer, so the calculation doesn't show which way it moves a threshold.", "threshold_shift_of_all_cells_V": {"mean": -0.177, "standard_error": 0.075, "cells": 128, "mean_from_the_stack_with_no_layer": 0.088}, "r2SCAN": {"vacuum_step_hafnia_less_silica_eV": -1.646, "slab_gap_eV": 3.676, "highest_filled_state_shares": {"O": 0.95, "Si": 0.0, "Hf": 0.04, "Ga": 0.0, "Nd": 0.01}, "lowest_empty_state_shares": {"O": 0.56, "Si": 0.02, "Hf": 0.11, "Ga": 0.27, "Nd": 0.04}, "threshold_shift_V": 0.231, "largest_force_left_eV_per_angstrom": 0.479, "dopants": {"Ga": {"effective_coordination_number": 3.86, "oxygen_bond_angstrom": 1.84, "share_of_its_oxygens_on_Si": 0.48, "share_of_its_oxygens_on_Hf": 0.57}, "Nd": {"effective_coordination_number": 5.05, "oxygen_bond_angstrom": 2.337, "share_of_its_oxygens_on_Si": 0.58, "share_of_its_oxygens_on_Hf": 0.33}}, "Si_O_Si_bridges": 39, "oxygens_on_one_Si": 18, "O_O_bonds": 0}, "structure_from_the_learned_potentials": {"cell_angstrom": [10.5, 10.5, 29.0], "elements": "O O O O O Si Si O Si Si Si O Si Si O O O Si O Si Si O O Si Si Si O O O O O Si O O O O O O O O Si O O O Si O O O O O O O O Si O O O Si Si O Si Si Si O Si O Si O O O O O Hf O O O Hf O Hf O O O O O O O Hf O O O Hf Hf O O O O Hf O O O O O O Hf Hf O Hf O Hf O O Hf O O Hf Hf O O Hf O Hf O Hf O Hf O Hf O O Hf O Hf O O Hf O O O O O O O Hf Hf O Ga O O Ga O O Ga O Ga O O Nd O O Ga Nd O O Ga", "tags": "10101100000011110010110100110001001100111010000101011100101101001011011021122222121211221221222121211111111222211122211221121112221212122121121111111111111111111111", "positions_angstrom": [[9.874, 9.03, 13.72], [6.463, 9.793, 5.47], [7.427, 4.37, 12.355], [7.145, 3.904, 5.851], [8.24, 1.635, 17.634], [9.432, 0.832, 9.271], [5.062, 9.721, 6.308], [4.737, 3.018, 6.394], [2.286, 0.317, 6.388], [1.471, 7.931, 7.657], [6.609, 5.971, 8.744], [3.157, 4.156, 8.124], [0.977, 8.808, 13.534], [9.016, 4.459, 12.169], [1.235, 8.064, 9.227], [1.356, 9.168, 11.951], [5.326, 6.929, 8.369], [5.747, 4.28, 6.586], [9.698, 5.807, 12.81], [3.699, 2.698, 7.584], [1.22, 0.092, 11.072], [0.082, 2.415, 16.136], [3.79, 0.089, 5.752], [6.577, 0.454, 14.716], [8.681, 3.822, 6.419], [6.807, 9.943, 8.738], [10.385, 10.33, 10.136], [5.636, 7.697, 12.326], [4.597, 8.189, 6.199], [6.177, 4.528, 8.137], [0.676, 4.201, 8.763], [3.598, 1.756, 10.218], [8.748, 3.639, 8.039], [8.982, 10.395, 5.531], [1.723, 9.597, 19.66], [6.84, 6.378, 10.312], [1.889, 9.407, 7.1], [8.011, 6.479, 8.023], [9.726, 2.262, 9.958], [7.801, 0.611, 9.324], [2.176, 4.315, 9.424], [4.516, 2.015, 8.803], [8.941, 7.105, 17.689], [9.978, 0.842, 7.748], [9.97, 1.032, 6.132], [5.452, 10.163, 7.848], [8.366, 7.775, 5.708], [2.534, 2.998, 10.35], [2.732, 6.909, 7.405], [2.613, 0.428, 10.243], [0.962, 0.732, 5.524], [2.83, 2.086, 13.713], [4.5, 1.771, 11.585], [4.38, 2.011, 13.209], [9.45, 2.54, 5.772], [2.49, 1.681, 7.262], [7.413, 1.82, 14.931], [7.912, 9.303, 6.049], [6.718, 7.809, 11.124], [6.452, 9.002, 10.033], [9.066, 6.73, 6.763], [0.345, 9.293, 18.819], [4.341, 6.862, 7.06], [4.889, 5.607, 6.154], [8.319, 8.742, 13.434], [9.337, 5.275, 6.081], [9.734, 3.726, 9.309], [8.156, 8.165, 11.897], [0.046, 7.358, 7.093], [2.195, 5.562, 10.398], [9.337, 4.746, 10.53], [7.828, 9.237, 7.683], [9.587, 9.392, 21.99], [1.438, 4.244, 14.131], [0.919, 1.172, 12.18], [0.2, 0.642, 21.71], [6.918, 7.641, 23.08], [5.767, 2.392, 23.52], [4.328, 2.39, 22.0], [2.959, 9.383, 23.462], [4.064, 7.416, 17.877], [0.515, 5.892, 23.526], [1.677, 4.61, 17.485], [5.768, 5.895, 23.52], [1.318, 7.228, 13.584], [6.65, 2.788, 19.604], [6.919, 4.142, 23.086], [2.958, 5.886, 23.474], [3.878, 2.42, 19.881], [0.2, 4.14, 21.713], [9.584, 2.392, 21.992], [3.198, 0.529, 19.192], [2.922, 0.64, 21.515], [5.447, 4.14, 21.704], [2.958, 2.382, 23.479], [7.023, 9.445, 19.05], [9.586, 5.892, 21.988], [10.456, 0.105, 18.02], [0.515, 2.389, 23.53], [9.162, 2.295, 19.857], [5.367, 0.816, 18.45], [6.369, 10.169, 16.112], [4.63, 8.341, 15.276], [2.579, 4.183, 19.373], [7.93, 6.239, 16.088], [4.08, 5.828, 19.853], [2.764, 7.649, 19.4], [5.449, 7.638, 21.694], [4.33, 5.888, 21.999], [2.925, 7.628, 21.514], [8.206, 2.396, 23.458], [7.947, 7.625, 19.337], [9.566, 9.009, 19.8], [7.06, 4.74, 17.483], [1.667, 7.637, 23.099], [1.665, 4.137, 23.106], [8.175, 4.142, 21.501], [0.954, 7.924, 18.103], [5.364, 5.86, 18.218], [8.175, 0.646, 21.5], [6.916, 0.642, 23.083], [9.384, 5.876, 19.813], [0.16, 2.097, 18.233], [8.206, 9.392, 23.45], [0.158, 5.912, 18.014], [2.251, 1.693, 17.776], [7.553, 0.957, 19.362], [2.922, 4.13, 21.522], [0.516, 9.39, 23.527], [4.332, 9.388, 21.992], [10.089, 6.034, 15.878], [1.667, 0.638, 23.101], [1.765, 9.695, 14.623], [0.203, 7.642, 21.705], [8.104, 4.262, 19.344], [5.767, 9.392, 23.513], [8.207, 5.896, 23.452], [4.221, 9.277, 19.773], [8.177, 7.64, 21.498], [3.512, 9.944, 17.235], [6.767, 5.967, 19.683], [5.445, 0.642, 21.698], [8.661, 2.84, 16.089], [5.445, 9.217, 17.59], [9.83, 3.203, 12.732], [3.209, 9.363, 15.556], [6.538, 7.405, 17.425], [8.121, 4.465, 15.047], [5.707, 7.449, 14.121], [5.034, 3.368, 13.807], [9.54, 4.045, 17.894], [5.18, 2.642, 18.562], [1.561, 5.966, 19.586], [0.374, 5.74, 14.248], [1.183, 2.878, 19.73], [7.398, 10.05, 13.627], [2.55, 3.143, 15.904], [5.974, 5.828, 14.938], [5.1, 0.771, 14.038], [6.555, 4.336, 13.932], [0.537, 6.945, 10.922], [4.303, 4.048, 17.79], [7.695, 7.678, 14.536], [1.102, 2.762, 12.986]]}, "structure_after_r2SCAN": {"cell_angstrom": [10.5, 10.5, 29.0], "elements": "O O O O O Si Si O Si Si Si O Si Si O O O Si O Si Si O O Si Si Si O O O O O Si O O O O O O O O Si O O O Si O O O O O O O O Si O O O Si Si O Si Si Si O Si O Si O O O O O Hf O O O Hf O Hf O O O O O O O Hf O O O Hf Hf O O O O Hf O O O O O O Hf Hf O Hf O Hf O O Hf O O Hf Hf O O Hf O Hf O Hf O Hf O Hf O O Hf O Hf O O Hf O O O O O O O Hf Hf O Ga O O Ga O O Ga O Ga O O Nd O O Ga Nd O O Ga", "tags": "10101100000011110010110100110001001100111010000101011100101101001011011021122222121211221221222121211111111222211122211221121112221212122121121111111111111111111111", "positions_angstrom": [[10.036, 8.901, 13.533], [6.463, 9.793, 5.47], [7.442, 4.308, 12.264], [7.145, 3.904, 5.851], [8.756, 1.684, 16.961], [9.412, 0.814, 9.261], [5.062, 9.721, 6.308], [4.737, 3.018, 6.394], [2.286, 0.317, 6.388], [1.471, 7.931, 7.657], [6.609, 5.971, 8.744], [3.157, 4.156, 8.124], [1.143, 8.75, 13.328], [9.042, 4.396, 12.204], [1.224, 8.101, 9.21], [1.449, 9.154, 11.768], [5.326, 6.929, 8.369], [5.747, 4.28, 6.586], [9.775, 5.768, 12.723], [3.699, 2.698, 7.584], [1.211, 0.122, 11.021], [0.552, 2.406, 15.325], [3.79, 0.089, 5.752], [6.835, 0.474, 14.35], [8.681, 3.822, 6.419], [6.807, 9.943, 8.738], [10.364, 10.322, 10.124], [5.711, 7.727, 12.219], [4.597, 8.189, 6.199], [6.177, 4.528, 8.137], [0.676, 4.201, 8.763], [3.579, 1.774, 10.177], [8.748, 3.639, 8.039], [8.982, 10.395, 5.531], [2.104, 9.713, 19.173], [6.863, 6.316, 10.299], [1.889, 9.407, 7.1], [8.011, 6.479, 8.023], [9.727, 2.234, 9.955], [7.783, 0.621, 9.32], [2.181, 4.317, 9.418], [4.516, 2.015, 8.803], [9.329, 7.248, 17.221], [9.978, 0.842, 7.748], [9.97, 1.032, 6.132], [5.452, 10.163, 7.848], [8.366, 7.775, 5.708], [2.53, 3.003, 10.325], [2.732, 6.909, 7.405], [2.593, 0.462, 10.196], [0.962, 0.732, 5.524], [2.976, 1.793, 13.764], [4.531, 1.769, 11.502], [4.465, 1.884, 13.112], [9.45, 2.54, 5.772], [2.49, 1.681, 7.262], [7.486, 1.945, 14.461], [7.912, 9.303, 6.049], [6.784, 7.776, 11.028], [6.462, 8.975, 9.989], [9.066, 6.73, 6.763], [0.759, 9.464, 18.267], [4.341, 6.862, 7.06], [4.889, 5.607, 6.154], [8.49, 8.725, 13.172], [9.337, 5.275, 6.081], [9.751, 3.69, 9.299], [8.294, 8.09, 11.675], [0.046, 7.358, 7.093], [2.231, 5.583, 10.355], [9.417, 4.641, 10.584], [7.828, 9.237, 7.683], [10.02, 9.513, 21.426], [1.826, 4.26, 13.66], [0.873, 1.146, 12.188], [0.633, 0.763, 21.147], [7.352, 7.762, 22.517], [6.2, 2.513, 22.956], [4.761, 2.511, 21.437], [3.392, 9.504, 22.899], [4.408, 7.518, 17.396], [0.948, 6.013, 22.962], [1.926, 4.558, 17.04], [6.201, 6.016, 22.956], [1.53, 7.182, 13.23], [7.113, 2.844, 19.018], [7.352, 4.264, 22.522], [3.391, 6.008, 22.91], [4.341, 2.559, 19.347], [0.634, 4.261, 21.15], [10.017, 2.513, 21.429], [3.525, 0.713, 18.661], [3.355, 0.761, 20.951], [5.881, 4.261, 21.14], [3.392, 2.503, 22.915], [7.386, 9.586, 18.577], [10.019, 6.013, 21.425], [11.028, 0.306, 17.443], [0.948, 2.51, 22.966], [9.623, 2.41, 19.247], [5.744, 0.941, 17.887], [6.817, 10.21, 15.75], [4.902, 8.526, 15.028], [2.987, 4.232, 18.851], [8.264, 6.325, 15.748], [4.468, 5.911, 19.34], [3.119, 7.785, 18.877], [5.882, 7.759, 21.131], [4.763, 6.009, 21.436], [3.358, 7.749, 20.951], [8.639, 2.517, 22.894], [8.294, 7.781, 18.827], [9.944, 9.22, 19.211], [7.4, 4.896, 17.108], [2.1, 7.758, 22.536], [2.099, 4.258, 22.542], [8.608, 4.263, 20.937], [1.32, 8.055, 17.59], [5.742, 5.986, 17.765], [8.608, 0.767, 20.937], [7.349, 0.764, 22.52], [9.824, 5.94, 19.262], [0.642, 2.322, 17.584], [8.639, 9.514, 22.887], [0.528, 6.033, 17.533], [2.789, 1.971, 17.156], [8.053, 1.066, 18.725], [3.356, 4.251, 20.958], [0.949, 9.511, 22.963], [4.765, 9.509, 21.428], [10.398, 6.051, 15.48], [2.101, 0.759, 22.538], [1.922, 9.61, 14.416], [0.636, 7.764, 21.142], [8.511, 4.36, 18.798], [6.201, 9.513, 22.95], [8.64, 6.017, 22.889], [4.609, 9.437, 19.223], [8.61, 7.761, 20.935], [3.798, 10.097, 16.83], [7.174, 6.11, 19.235], [5.879, 0.763, 21.135], [9.077, 2.829, 15.32], [5.738, 9.326, 17.174], [9.781, 3.191, 13.067], [3.502, 9.621, 15.126], [6.906, 7.544, 17.026], [8.235, 4.524, 14.771], [5.843, 7.434, 13.979], [5.023, 3.275, 13.812], [9.888, 4.091, 17.262], [5.614, 2.751, 18.009], [1.989, 6.058, 19.025], [0.694, 5.663, 13.905], [1.681, 2.789, 19.22], [7.694, 10.119, 13.255], [3.158, 3.492, 15.42], [5.997, 5.803, 14.804], [5.282, 0.634, 13.795], [6.578, 4.273, 13.839], [0.588, 6.913, 10.866], [4.708, 4.17, 17.274], [7.792, 7.697, 14.25], [1.098, 2.506, 13.329]]}, "notes_on_the_results": {"known_limit": "Where our DFT code holds a lanthanide's 4f shell in the core, it uses pslibrary's PAW files with an added f projector. That projector was set by agreement with VASP, so a repeat in VASP isn't wholly independent. "}, "run_times": ["melt and quench of 2 cells with the learned potential PET-MAD, 64 runs (164 atoms): 2,640 to 5,559 s each on 4 vCPUs (AMD EPYC, Intel Xeon).", "r²SCAN relaxation in our DFT code, 128 runs (164 atoms): 117 to 1,167 s each on 16 vCPUs (AMD EPYC, Intel Xeon).", "HSE06 single point in our DFT code, 4 runs (164 atoms): 481 to 775 s each on 16 vCPUs (AMD EPYC, Intel Xeon)."]}